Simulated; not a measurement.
{"formula": "Ca2FeNi3P4", "space_group": "P-4m2", "property": "band gap", "method": {"name": "HSE06, without phonons or spin–orbit coupling", "program": "dft", "known_error": "In our tests HSE06 closed several narrow gaps, of up to 0.3 eV, and an optical one of 0.75 eV. A zero can also be false where the real crystal has a lower symmetry."}, "notes": ["The run keeps the crystal's symmetry, so it could miss a gap that needs orbitals or charges to order.", "The remaining notes are on the crystal's structure and ground state.", "r²SCAN puts the magnetic metals Cr, Fe and Co too low in energy beside many of their compounds, so one that has been made can seem unstable, most of all where that element is among its competing phases.", "r²SCAN can give a metal moments that are too large, or that the real one lacks, and can choose the wrong order."], "structure": {"cell": {"a": 3.95, "c": 9.335}, "sites": [["Ca", "2g", 0, 0.5, 0.2571], ["Fe", "1a", 0, 0, 0], ["Ni", "1b", 0.5, 0.5, 0], ["Ni", "2g", 0, 0.5, 0.6157], ["P", "1c", 0.5, 0.5, 0.5], ["P", "1d", 0, 0, 0.5], ["P", "2g", 0, 0.5, 0.8665]], "relaxed_in": "r²SCAN", "starting_structure": "a calculated one from the Alexandria database"}, "values": {"band_gap_eV": 0.0}, "ground_state": {"method": "r²SCAN", "program": "dft", "energy_above_hull_meV_per_atom": 39, "band_gap_eV": 0.0, "magnetic_order": "antiferromagnetic"}, "run_times": {"this_property": ["HSE06 single point with band energies (20 atoms, 75 k-points, bands at 12 k-points, spin-polarised): 2.9 min on 16 vCPUs (AMD EPYC).", "HSE06 single point (20 atoms, 75 k-points, spin-polarised): 94 s on 16 vCPUs (AMD EPYC).", "Together these used 72 vCPU-minutes."]}}